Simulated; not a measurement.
{"formula": "MnSb4Se7", "space_group": "C2/m", "property": "dielectric response", "method": {"name": "r²SCAN+rVV10 finite displacements for the vibrations and the Born charges, by forces and Berry phases, and PBEsol+U (U = 3.9 eV on Mn) perturbation theory for the electronic permittivity, at 0 K, in its magnetic order", "program": "dft", "known_error": "In our tests on magnetic insulators, nearly all with a U, PBEsol's electronic permittivity on its own structures was typically 17% above the measured one (17 crystals, whose mean errors ran from 5 to 40%), and in CrN, where it stood in as it does here, both permittivities were about 35% above those of one measured film."}, "notes": ["The indices and the reflectance, at normal incidence, hold well below the gap and above the vibrations, and the polarisability is by Clausius and Mossotti's relation. A single permittivity is a mean over directions, and the single index and the reflectance follow from the mean electronic permittivity. The principal indices are listed lowest first, and the birefringence is their spread.", "Tensors have x along a and y in the plane of a and b, and a Born tensor is that of the atom at its site's listed position, with a row for each direction of the field. An element's sites are numbered in the structure's order.", "The listed frequencies are harmonic, at Γ and transverse, with each degenerate set given once, and a negative one is imaginary. Stability away from Γ wasn't calculated.", "The values leave out spin–orbit coupling.", "The remaining notes are on the crystal's structure and ground state.", "A non-collinear magnetic order, of which none was calculated, may be lower.", "Without a U, the gap in r²SCAN+rVV10 of a compound with moments on an open d shell can be several times too narrow.", "With spin–orbit coupling a gap in r²SCAN+rVV10 is usually too narrow, so it needn't be nearer the real one than the gap without.", "r²SCAN+rVV10 can choose the wrong magnetic order, or give one to a crystal that really has none."], "caution": "Some of these results are doubtful; see the notes after them.", "values": {"static_permittivity": null, "electronic_permittivity": 21.3, "ionic_permittivity": null, "refractive_index": 4.61, "principal_refractive_indices": [3.842, 4.594, 5.284], "birefringence": 1.442, "reflectance_below_the_gap": 0.414, "electronic_polarisability_Å3_per_formula_unit": 66.2, "static_permittivity_tensor": null, "electronic_permittivity_tensor": [[21.1, 0, 0.3], [0, 27.9, 0], [0.3, 0, 14.8]], "born_charges_e": [{"site": "Mn", "mean": 2.93, "tensor": [[3.95, 0, -0.96], [0, 3.05, 0], [-0.73, 0, 1.79]]}, {"site": "Sb1", "mean": 6.84, "tensor": [[7.27, 0, 2.23], [0, 9.33, 0], [0.5, 0, 3.91]]}, {"site": "Sb2", "mean": 4.65, "tensor": [[3.82, 0, -0.18], [0, 6.69, 0], [0.81, 0, 3.44]]}, {"site": "Se1", "mean": -5.19, "tensor": [[-5.73, 0, 0.93], [0, -8.58, 0], [1.27, 0, -1.27]]}, {"site": "Se2", "mean": -3.1, "tensor": [[-2.82, 0, -0.88], [0, -4.21, 0], [-1.37, 0, -2.27]]}, {"site": "Se3", "mean": -4.29, "tensor": [[-4.33, 0, -0.87], [0, -5.71, 0], [0.16, 0, -2.82]]}, {"site": "Se4", "mean": -2.96, "tensor": [[-3.03, 0, -0.28], [0, -3.33, 0], [-0.37, 0, -2.52]]}], "infrared_active_frequencies_cm-1": [-37, 12, 22, 38, 45, 72, 76, 97, 103, 119, 137, 140, 146, 162, 169, 191, 212, 227], "permittivity_that_each_adds": null, "other_optical_frequencies_cm-1": [39, 64, 75, 81, 87, 109, 113, 115, 124, 137, 145, 160, 181, 188, 200], "highest_polar_longitudinal_frequency_cm-1": 233}, "structure": {"cell": {"a": 13.26, "b": 4.017, "c": 12.392, "beta": 105.37}, "sites": [["Mn", "2a", 0, 0, 0], ["Sb", "4i", 0.1244, 0, 0.4365], ["Sb", "4i", 0.3277, 0, 0.1554], ["Se", "2d", 0, 0.5, 0.5], ["Se", "4i", 0.0261, 0, 0.8007], ["Se", "4i", 0.2599, 0, 0.6414], ["Se", "4i", 0.3504, 0, 0.9508]], "relaxed_in": "r²SCAN+rVV10", "starting_structure": "a calculated one, made by putting other elements into a structure from the Materials Project or the Crystallography Open Database and relaxing it with the learned potential PET-OMat"}, "ground_state": {"method": "r²SCAN+rVV10", "program": "dft", "energy_above_hull_meV_per_atom": 14, "magnetic_order": "antiferromagnetic"}, "notes_on_the_results": {"notes": ["Those differ slightly, which adds to the error of any difference between the runs, and can by itself fail a check.", "Perturbation theory here doesn't take r²SCAN with spin, so the electronic permittivity is PBEsol+U's, on the same structure. HSE06 gave no electronic permittivity. One of its runs stopped before its end. So PBEsol stood in for HSE06, with a U of 3.9 eV on Mn. In our tests PBEsol+U's value was 8 to 34% above HSE06's in seven magnets, and 81% in one with a narrow gap, so it doesn't compare well with another crystal's in HSE06.", "The static permittivity is too unsure to count as a result. A vibration at Γ is imaginary, at 37i cm⁻¹, so in r²SCAN+rVV10 the crystal would distort, unless zero-point motion or heat holds it. The ions' response holds only at a minimum. Moving the atoms along the vibration at 37i cm⁻¹ would lower the space group to C2. From the electrons and the real vibrations alone, the static permittivity would be 62.7 along b, and from 30.2 to 206 in the plane of a and c, with a mean of 99.7. That leaves out a polar vibration that came out imaginary or at zero, so a real crystal's value may be far higher for a field along that vibration's dipole.", "The lowest optical vibration's kinetic energy is 55% Se and 45% Sb, and the highest one's 60% Mn and 33% Se.", "By site, the lowest vibration's kinetic energy is 45% Sb1, 35% Se3 and 20% Se1.", "With so narrow a gap the electronic permittivity can be far off.", "The structure's symmetry forbids piezoelectricity.", "For comparison, the crystal was relaxed again and calculated wholly in PBEsol, with a U of 3.9 eV on Mn, without dispersion forces. Its volume there is 2.7% smaller. Its gap on the k-mesh is then 0.31 eV. That gives a mean electronic permittivity of 23.50 and no firm static one, with the lowest vibration at 12i cm⁻¹. That relaxation, and any run in PBEsol with phonons or Berry phases, count in this record's times, but not in its values.", "The remaining notes are on the crystal's structure and ground state.", "The ground state's band edges weren't searched for again with spin–orbit coupling, so its gap with that may be too wide."]}, "run_times": {"this_property": ["r²SCAN+rVV10 finite-difference Γ-point phonons with their ground state (24 atoms, 60 k-points, spin-polarised): 84 min on 16 vCPUs (AMD EPYC).", "r²SCAN+rVV10 single point with Berry-phase polarisation, 22 runs (24 atoms, 243 k-points, spin-polarised): 11 to 44 min each on 32 vCPUs, summing to 8.9 h.", "r²SCAN+rVV10 single point with Berry-phase polarisation, 3 runs (24 atoms, 243 k-points, spin-polarised): 1.7 to 2.4 min each on one H100 GPU, summing to 6.5 min.", "HSE06 single point (24 atoms, 20 k-points, spin-polarised): 1.7 min on 16 vCPUs (AMD EPYC).", "HSE06 DFPT permittivity and Born charges with their ground state, unfinished (24 atoms, 20 k-points, spin-polarised): 15 h on 32 vCPUs (Intel Xeon).", "PBEsol+U single point, 7 runs (24 atoms, spin-polarised): from 10 s (10 k-points, light settings) to 1.9 min (60 k-points) on 4 vCPUs, summing to 4.1 min.", "PBEsol+U single point, 2 runs (24 atoms, spin-polarised): 6 s (10 k-points, light settings) and 14 s (60 k-points) on 16 vCPUs (AMD EPYC).", "PBEsol+U search for the lowest filling of the orbitals, 3 runs (24 atoms, 10 k-points, spin-polarised, light settings): 29 to 78 s each on 4 vCPUs, summing to 2.4 min.", "PBEsol+U single point with band energies, 6 runs (24 atoms, 60 k-points, spin-polarised): from 78 s (bands at 20 k-points) to 5.3 min (bands at 82 k-points) on 4 vCPUs (Intel Xeon), summing to 16 min.", "PBEsol+U single point with band energies (24 atoms, 60 k-points, bands at 48 k-points, spin-polarised): 2.9 min on 16 vCPUs (Intel Xeon).", "PBEsol+U DFPT permittivity and Born charges with their ground state (24 atoms, 60 k-points, spin-polarised): 39 min on 32 vCPUs (AMD EPYC).", "PBEsol+U DFPT permittivity and Born charges with their ground state, 2 runs (24 atoms, 300 k-points, further k-points of its own for the field's response, spin-polarised): 37 to 53 min each on 16 vCPUs (Intel Xeon).", "PBEsol+U relaxation (24 atoms, 40 k-points, spin-polarised, 9 steps): 2.2 min on 4 vCPUs (Intel Xeon 6975P-C).", "PBEsol+U DFPT Γ-point phonons, permittivity and Born charges with their ground state (24 atoms, 60 k-points, spin-polarised): 4.7 h on 32 vCPUs (Intel Xeon).", "Together these used 986 vCPU-hours and 6.5 min of an H100."]}}